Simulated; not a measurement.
{"formula": "Rh2O3", "space_group": "R-3c", "property": "an insulator's quasiparticle gap, as photoemission measures it", "method": {"name": "G₀W₀, starting from the crystal as relaxed in r²SCAN", "program": "dft", "settings": {"start": "r²SCAN"}, "as_run": ["G₀W₀ from r²SCAN, by the DFT code, on the structure that r²SCAN relaxed in the DFT code, with the screening's full dependence on frequency and without spin–orbit coupling or phonons."], "by_quantity": ["band gap, least direct gap: G₀W₀ from r²SCAN"], "in_general": "One step of many-body perturbation theory corrects a starting functional's band edges for screened exchange and correlation. Excitons, phonons and spin–orbit coupling, which usually lower absorption edges, are left out. Started from r²SCAN it averaged 0.1 eV above 24 simple solids' measured gaps, and started from HSE06 0.3, scattering by 0.2. From r²SCAN, shallow filled d levels left gaps too narrow, by 1.4 eV in CuCl and 0.5 in ZnO, probably partly because our basis is incomplete. The DFT code calculates the quasiparticle levels. Our own scripts extrapolate them in plane waves and k-points, interpolate the corrections onto the crystal's denser bands, and for heavy atoms may estimate spin–orbit coupling from its effect in r²SCAN."}, "notes": ["G₀W₀ from r²SCAN, by the DFT code, on the structure that r²SCAN relaxed in the DFT code, with the screening's full dependence on frequency and without spin–orbit coupling or phonons."], "values": {"band_gap_by_G₀W₀_from_r²SCAN_in_eV": 1.62, "least_direct_gap_by_G₀W₀_from_r²SCAN_in_eV": 1.8, "excess_of_the_least_direct_gap_over_the_band_gap_by_G₀W₀_from_r²SCAN_in_eV": 0.17}, "structure": {"cell": {"a": 5.139, "c": 13.879}, "sites": [["Rh", "12c", 0, 0, 0.151], ["O", "18e", 0.2998, 0, 0.25]], "relaxed_in": "r²SCAN", "starting_structure": "a calculated one from the Materials Project"}, "notes_on_the_results": {"notes": ["Band gap by G₀W₀: 1.62 eV, indirect, from Γ to the zone-boundary point k = (0, 0.5, 1). The least direct gap is 1.80 eV, at a point near k = (0, 0.27, 0.36). Here k is in the reciprocal axes of the conventional cell.", "In r²SCAN, G₀W₀'s two edge states lie 0.98 eV apart. With bare exact exchange in place of r²SCAN's exchange and correlation they would lie 10.8 eV apart, so screening takes back 9.2 eV. The quasiparticles' weights Z are 0.70 at the top and 0.71 at the bottom.", "Convergence: 128 k-points, with the screening and the empty bands cut off at 100 eV, give an unconverged 1.46 eV. Extrapolating the mesh, from 64 and 128 points, changes that by 0.00 eV. Extrapolating the basis, by runs with harder PAW files and cutoffs of up to 400 eV on a coarser mesh, and by a remainder that is fitted to higher cutoffs in small cells, changes it by +0.16 eV. The numerical error is about ±0.06 eV, mostly from the basis.", "Spin–orbit coupling changes r²SCAN's gap by under 0.02 eV."], "on_the_method": {"caveats": ["The numerical error is about ±0.06 eV, mostly from the basis."], "uncertainty_of_the_calculation": {"band gap": "0.06 eV"}}}, "run_times": {"this_calculation": ["G₀W₀@r²SCAN quasiparticle energies with their ground state, 5 runs (10 atoms): from 6 s (4 k-points, 292 bands, 100 eV screening cutoff) to 17 min (4 k-points, 1,974 bands, 400 eV screening cutoff) on 4 vCPUs (Intel Xeon), summing to 25 min.", "G₀W₀@r²SCAN quasiparticle energies with their ground state (10 atoms, 128 k-points, 292 bands, 100 eV screening cutoff): 3.2 min on 16 vCPUs (AMD EPYC).", "r²SCAN single point with band energies, 2 runs (10 atoms, 6×6×6 k-mesh): 6 s (bands at 21 k-points) and 8 s (bands at 1 k-point) on 4 vCPUs (Intel Xeon).", "r²SCAN+SOC single point with band energies (10 atoms, 162 k-points, with a search for the band edges over many further k-points): 85 s on 16 vCPUs (Intel Xeon).", "Together these used 2.9 vCPU-hours."]}}